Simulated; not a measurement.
{"formula": "BaAgIn6", "space_group": "P4/mmm", "property": "relaxed structure and formation energy", "method": {"name": "r²SCAN", "program": "dft", "known_error": "On alloys and other crystals with few anions or none in our tests, it missed measured formation enthalpies by 0.05 eV per atom and volumes by 1.5% on average. Its competing phases and elements may have used any of our builds. Put on one zero, their energies agreed within 0.13 meV per atom in nine of ten, but about one magnetic run in fifty ended in another state."}, "notes": ["A learned potential took the relaxation's first steps, and DFT finished it. No distortion of lower symmetry was looked for, except any that an order of spins or orbitals brings, so the crystal may be unstable against one.", "The hull is built from a list of measured and predicted phases of these elements, in the same method. Most of those were relaxed by a learned potential and then loosely by DFT, which in a few left the potential's cell as it was.", "In our tests the cohesive energies of 22 transition metals missed by 0.4 eV per atom on average, and a compound carries its elements' errors in proportion.", "The states at the Fermi level are averaged over about 0.1 eV.", "A label such as In1 counts that element's sites, in the structure's order.", "The formation energy is relative to bcc Ba, fcc Ag and tetragonal In.", "Our list of phases has no other structure of this formula, so none was compared."], "structure": {"cell": {"a": 5.003, "c": 8.882}, "sites": [["Ba", "1a", 0, 0, 0], ["Ag", "1b", 0, 0, 0.5], ["In", "2h", 0.5, 0.5, 0.1576], ["In", "4i", 0, 0.5, 0.3325]], "relaxed_in": "r²SCAN", "before_relaxation": {"source": "a calculated one from the Alexandria database", "space_group": "P4/mmm", "cell": {"a": 5.041, "c": 9.039}, "sites": [["Ba", "1a", 0, 0, 0], ["Ag", "1b", 0, 0, 0.5], ["In", "2h", 0.5, 0.5, 0.1559], ["In", "4i", 0, 0.5, 0.3322]]}}, "values": {"formation_energy_eV_per_atom": -0.352, "energy_above_hull_meV_per_atom": 0, "cohesive_energy_eV_per_atom": 2.76, "band_gap_eV": 0.0, "states_at_fermi_level_per_eV_per_atom": 0.26, "unenhanced_sommerfeld_coefficient_mJ_per_K2_per_mol_of_atoms": 0.62, "density_g_per_cm3": 6.98, "volume_Å3_per_atom": 27.79, "magnetic_order": "none", "dimensions_of_bonding": 3, "is_polar": false, "nearest_neighbours_Å": {"In–In": 2.8, "Ag–In": 2.91, "Ba–In": 3.8}, "neighbours": {"Ba": "16 In (8 at 3.80 and 8 at 3.87 Å)", "Ag": "8 In at 2.91 Å [cube]", "In1": "5 In (1 at 2.80 and 4 at 2.94 Å) and 4 Ba at 3.80 Å", "In2": "2 Ag at 2.91 Å, 7 In (2 at 2.94, 1 at 2.98 and 4 at 3.54 Å) and 2 Ba at 3.87 Å"}, "lowest_mixture_of_other_formulas": [{"formula": "BaIn4", "space_group": "I4/mmm", "share_of_atoms": 0.625, "formation_energy_eV_per_atom": -0.513, "structure_is_from": "the Materials Project"}, {"formula": "AgIn2", "space_group": "Fm-3m", "share_of_atoms": 0.375, "formation_energy_eV_per_atom": -0.066, "structure_is_by_analogy": true}], "energy_above_that_mixture_meV_per_atom": -7}, "notes_on_the_results": {"notes": ["The AgIn₂ in the mixture lies 19 meV per atom below a measured form, which is in space group I4/mcm (COD 1509415).", "The relaxed crystal is itself among the listed phases, one from Alexandria.", "No moments survive from a start with parallel spins."]}, "run_times": {"relaxation_and_ground_state": ["The learned potential PET-MAD, first guess at the structure, which DFT may not use (8 atoms): 10 s on 4 vCPUs (Intel Xeon).", "r²SCAN single point, 4 runs (8 atoms): from 9 s (75 k-points, spin-polarised) to 17 s (150 k-points, spin-polarised, light settings) on 4 vCPUs, summing to 46 s.", "r²SCAN relaxation, 2 runs (8 atoms, 5 steps): 13 s (192 k-points) and 27 s (384 k-points) on 4 vCPUs.", "r²SCAN single point with band energies (8 atoms, 192 k-points, bands at 123 k-points): 12 s on 4 vCPUs (Intel Xeon 6975P-C).", "Together these used 7.2 vCPU-minutes."]}}